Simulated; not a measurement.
{"formula": "CsTlThCl6", "space_group": "P-31c", "property": "orbital make-up of the electronic states", "method": {"name": "r²SCAN+rVV10, with Löwdin's projections of the states", "program": "our DFT code", "known_error": "In our tests on 61 crystals, our DFT code and VASP agreed within 0.05 eV on a centre and 1 point on a share nine times in ten, but another choice of orbitals often changes a share by 10 to 60% of itself, and typically moves a centre by 0.1 eV, or by 0.3 for an early metal's d and 0.7 for a metal's p."}, "notes": ["Our DFT code projects the states on free atoms' orbitals, made orthogonal by Löwdin's method, and our own script averages over energy, so counts and shares are approximate.", "A shell's centre is the mean energy of the middle 80% of its filled states, over all its element's atoms, and its marks are the means around their 10% and 90% points. Its count includes its share of the bonds, so a formally empty shell has one too.", "Energies are from the valence-band top, and states are counted down to −12 eV, or −17 for Cs 5p, Tl 6s, Tl 6p, Th 6d and Cl 3p. A shell may have gaps between its marks, so its centre is a mean and needn't be a level. Weight in a distant band can pull a mark far out, and the centre too.", "The shares of the highest filled and the lowest empty state are means over any states that are degenerate with them. Those within 0.3 eV can differ, since a flatter band nearby can outweigh that state.", "In reality the 5f states of Th are much changed by spin–orbit coupling and by correlation, which are left out, so their figures are only a rough guide.", "The rest of the states lies in shells that aren't named, such as most elements' outer s, or in no orbital, as between the atoms. Most metals' empty p shells aren't projected on, so their neighbours' counts and shares take in part of that weight.", "The empty d shell of Cs isn't projected on, so the other atoms' shares take in part of that weight.", "The d shell of Th is wide enough to take in part of the neighbours' states, so its weight in the filled states can be too high.", "The f shell of Th is empty in the free atom, so its count is mixed in from other states, and its weight in the filled states depends much on the projection.", "r²SCAN puts the empty f levels of Th too low, so their share of the lowest empty states can be too high.", "These states are calculated without spin–orbit coupling, which would split Cs 5p, Th 5f, Th 6d and Tl 6p.", "The remaining notes are on the crystal's structure and ground state.", "Without spin–orbit coupling, the gap in r²SCAN+rVV10 of a halide of Tl or Pb is typically about 10% too narrow.", "With spin–orbit coupling a gap in r²SCAN+rVV10 is usually too narrow, so it needn't be nearer the real one than the gap without."], "values": {"filled_shells": {"Cs 5p": {"electrons_per_atom": 6.0, "centre_eV": -6.19, "lower_mark_eV": -6.2, "upper_mark_eV": -6.1}, "Tl 6s": {"electrons_per_atom": 2.0, "centre_eV": -2.72, "lower_mark_eV": -3.9, "upper_mark_eV": -0.2}, "Tl 6p": {"electrons_per_atom": 0.6, "centre_eV": null, "lower_mark_eV": null, "upper_mark_eV": -1.2}, "Th 6d": {"electrons_per_atom": 2.0, "centre_eV": null, "lower_mark_eV": null, "upper_mark_eV": -1.4}, "Th 5f": {"electrons_per_atom": 0.6, "centre_eV": -1.1, "lower_mark_eV": -1.7, "upper_mark_eV": -0.4}, "Cl 3p": {"electrons_per_atom": 5.5, "centre_eV": -1.38, "lower_mark_eV": -2.5, "upper_mark_eV": -0.5}}, "shares_within_0.3_eV_of_the_valence_band_top_percent": {"Cl 3p": 72, "Tl 6s": 22, "Th 5f": 3, "Th 6d": 1, "the rest": 2}, "shares_within_0.3_eV_of_the_conduction_band_bottom_percent": {"Tl 6p": 69, "Th 5f": 12, "Th 6d": 11, "Cl 3p": 2, "the rest": 6}, "shares_of_the_highest_filled_state_percent": {"Cl 3p": 66, "Tl 6s": 30, "Th 5f": 2, "the rest": 2}, "shares_of_the_lowest_empty_state_percent": {"Tl 6p": 67, "Th 6d": 13, "Th 5f": 10, "Cl 3p": 1, "the rest": 9}}, "structure": {"cell": {"a": 8.313, "c": 10.666}, "sites": [["Cs", "2c", "1/3", "2/3", 0.25], ["Tl", "2b", 0, 0, 0], ["Th", "2d", "2/3", "1/3", 0.25], ["Cl", "12i", 0.0738, 0.39, 0.6095]], "relaxed_in": "r²SCAN+rVV10", "starting_structure": "a calculated one from the Alexandria database"}, "ground_state": {"method": "r²SCAN+rVV10", "program": "our DFT code", "energy_above_hull_meV_per_atom": 89, "magnetic_order": "none"}, "notes_on_the_results": {"notes": ["Part of Tl 6p lies far down, among the s bands, which pull its lower mark down to −13.7 eV, and can pull its centre too, which comes out at −4.35 eV, so neither is given as a value.", "Part of Th 6d lies far down, among the s bands, which pull its lower mark down to −13.7 eV, and can pull its centre too, which comes out at −3.90 eV, so neither is given as a value.", "The highest energy at which Cs 5p holds most of the states is −6.12 eV, and the next band begins 2.15 eV above that."]}, "run_times": {"this_property": ["Our DFT code, r²SCAN+rVV10 single point with density of states (18 atoms, 48 k-points, 384-point k-mesh for the density of states): 42 s on 16 vCPUs (Intel Xeon)."]}}